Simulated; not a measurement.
{"title": "The resistivity that dilute Ni adds to Mo3Si", "method": "Plane-wave PAW DFT in our DFT code, at 570 eV with a Fermi–Dirac smearing of 0.1 eV. In a small cell of 64 sites, r²SCAN relaxed each defect from one or more shaken starts with no symmetry, and the lowest end was searched for lower electronic and magnetic states in each functional but LAK, which is run without spin, and only where r²SCAN finds no moment. A moment that gains under 0.01 eV is dropped. That form, and up to two within 0.2 eV of it, were then relaxed with their symmetry held in a large cell of 216 sites at the crystal's own lattice, which chose between them. The resistivity is that of a lone defect in the infinite metal, to all orders in the large cell's self-consistent potential (on 3×3×3 k-points), and is averaged over its equivalent sites and orientations. One at.% is one defect for each 100 of the crystal's atoms. PBEsol, RPBE and LAK take the same structure, scaled to their own volume of the crystal. It's the cold, dilute limit, with no phonons, clusters or Kondo effect, and with no spin–orbit coupling unless that is named.", "our tests": "In our r²SCAN tests on about ten symmetric defects in six good metals, a denser mesh or a smearing of 0.04 eV changed the resistivity by at most 2%, and a cell of half the size by at most 4% (or 5% for one very weak scatterer). On 28 impurities' places, about twice as many fresh starts of the same kinds found nothing lower by more than about 0.01 eV, but other kinds of start often did. The functionals' spread is no bound on the error. Where H, B, C, N, O, F, P, S, Cl or Ar stands for a host atom, it was also searched from farther off that site. That found a lower form or pair at about one site in five, as their records say. Other guests had that search only in a few roomy hosts. About 600 of the searched sites also had a wider search in VASP, which led to a still lower form or pair at about 4% of them, so some of the rest probably have one too.", "lab check": "This method passed its lab check on elemental metals. The main method differed from the measured residual resistivities of 67 solutes and vacancies, in 12 elemental metals, by 30% on average, where our limit for passing is 35%. The 6 vacancies were off by a factor of 1.6 on average (5 too high), and the 12 solutes in cobalt by a factor of 1.6 on average (11 too low). The worst was a magnetic solute, too low by a factor of 4.9 in r²SCAN, but within a quarter in three other functionals. The main method differed from 6 less certain values, among them Ru's only two, by a factor of 2.3 on average. We found no measurement for Rh, Ir or a compound.", "host": {"formula": "Mo3Si", "structure": "A15", "space group": "Pm-3n (223)", "a, b and c in r²SCAN, Å": [4.884, 4.884, 4.884]}, "defects": [{"defect": "Ni on the Si site", "the added resistivity in the dilute limit, in µΩ·cm per at.%, as a mean over directions": {"r²SCAN": 11.2, "PBEsol": 11.6, "RPBE": 11.6, "LAK": 11.1}, "the methods' range, as % of their mean": 4, "that resistivity from the small cell, in r²SCAN": {"relaxed": 11.7, "with the host's atoms left on their sites": 11.7}, "the relaxed defect, in r²SCAN": {"nearest atoms' distances from it, Å (and those of their sites in the perfect crystal)": ["12 Mo at 2.72 (2.73)"], "largest move of a host atom, Å": 0.03, "swelling of the crystal at a fixed number of sites, Å³, from the stress": -1.0, "Bader charge, e": -0.57, "host atoms' median Bader charges, e": {"Si": -0.62, "Mo": 0.2}}, "search": {"starts": 1}}, {"defect": "Ni on the Mo site", "the added resistivity in the dilute limit, in µΩ·cm per at.%, as a mean over directions": {"r²SCAN": 25.4, "PBEsol": 25.5, "RPBE": 25.8, "LAK": 24.8}, "the methods' range, as % of their mean": 4, "that resistivity from the small cell, in r²SCAN": {"relaxed": 25.4, "with the host's atoms left on their sites": 25.2}, "the relaxed defect, in r²SCAN": {"nearest atoms' distances from it, Å (and those of their sites in the perfect crystal)": ["2 Mo at 2.44 (2.44)", "4 Si at 2.67 (2.73)", "8 Mo at 2.99 (2.99)"], "largest move of a host atom, Å": 0.06, "swelling of the crystal at a fixed number of sites, Å³, from the stress": -3.4, "Bader charge, e": -0.18, "host atoms' median Bader charges, e": {"Si": -0.62, "Mo": 0.21}}, "search": {"starts": 1}}], "where it sits": {"about": "Each place's energy over the lowest one's, in eV, with any host atom that it replaces returned to the crystal. Vibrations are left out, and this doesn't say how much dissolves. The energies depend on the host's chemical potentials, and are given at the two outer bounds, where one of its own point defects costs nothing. A compound that forms a second phase first can stop an eV or more short of either. A functional is left out if those defects lack it, or if in it they would form by themselves. A place that is lowest at both bounds is lowest at any composition, and otherwise these don't settle it.", "at the bound that is rich in Mo": {"on the Si site": {"r²SCAN": 0.0, "PBEsol": 0.0, "RPBE": 0.0}, "on the Mo site": {"r²SCAN": 2.58, "PBEsol": 2.54, "RPBE": 2.31}}, "at the bound that is rich in Si": {"on the Si site": {"r²SCAN": 1.32, "PBEsol": 1.18, "RPBE": 1.16}, "on the Mo site": {"r²SCAN": 0.0, "PBEsol": 0.0, "RPBE": 0.0}}, "halfway between those": {"on the Si site": {"r²SCAN": 0.0, "PBEsol": 0.0, "RPBE": 0.0}, "on the Mo site": {"r²SCAN": 0.63, "PBEsol": 0.68, "RPBE": 0.57}}}, "series": ["The resistivity of Ni in place of an atom in conductors for wiring", "The resistivity of foreign atoms on the Si site of Mo3Si", "The resistivity of foreign atoms on the Mo site of Mo3Si"], "structures, in r²SCAN": {"crystal": {"primitive vectors, Å": [[4.8844, 0.0, 0.0], [0.0, 4.8844, 0.0], [0.0, 0.0, 4.8844]], "atoms, Å": ["Si 0 0 0", "Si 2.4422 2.4422 2.4422", "Mo 2.4422 0 3.6633", "Mo 2.4422 0 1.2211", "Mo 0 1.2211 2.4422", "Mo 0 3.6633 2.4422", "Mo 1.2211 2.4422 0", "Mo 3.6633 2.4422 0"], "supercell, in primitive vectors": [[3, 0, 0], [0, 3, 0], [0, 0, 3]]}, "Ni on the Si site": {"place in the crystal, Å": [0.0, 0.0, 0.0], "nearest atoms, from there": ["Ni 0 0 0", "Mo 2.429 0 1.227", "Mo 0 1.227 2.429", "Mo 1.227 2.429 0", "Mo 2.429 0 -1.227", "Mo 0 1.227 -2.429", "Mo 0 -1.227 2.429", "Mo 1.227 -2.429 0", "Mo 0 -1.227 -2.429", "Mo -2.429 0 1.227", "Mo -1.227 2.429 0", "Mo -2.429 0 -1.227", "Mo -1.227 -2.429 0", "Si 2.441 2.441 2.441", "Si 2.441 2.441 -2.441", "Si 2.441 -2.441 2.441", "Si 2.441 -2.441 -2.441", "Si -2.441 2.441 2.441", "Si -2.441 2.441 -2.441", "Si -2.441 -2.441 2.441", "Si -2.441 -2.441 -2.441"]}, "Ni on the Mo site": {"place in the crystal, Å": [2.442, 0.0, 3.663], "nearest atoms, from there": ["Ni 0 0 0", "Mo 0 0 -2.441", "Mo 0 0 2.441", "Si 0 2.391 -1.196", "Si -2.391 0 1.196", "Si 0 -2.391 -1.196", "Si 2.391 0 1.196", "Mo -2.433 1.22 -1.227", "Mo -1.22 2.433 1.227", "Mo 1.22 2.433 1.227", "Mo -2.433 -1.22 -1.227", "Mo -1.22 -2.433 1.227", "Mo 1.22 -2.433 1.227", "Mo 2.433 1.22 -1.227", "Mo 2.433 -1.22 -1.227", "Si -2.437 0 -3.664", "Si 0 2.437 3.664", "Si 0 -2.437 3.664", "Si 2.437 0 -3.664"]}}, "run_times": ["r²SCAN relaxation of the perfect crystal in our DFT code (8 atoms): 7 s on 8 vCPUs (AMD EPYC).", "r²SCAN relaxations from several starts, without symmetry, in our DFT code, 2 runs (64 atoms): 733 to 1,607 s each on 16 vCPUs (Intel Xeon, Intel Xeon 6975P-C).", "r²SCAN search for lower electronic states in our DFT code, 2 runs (64 atoms): 732 to 1,239 s each on 16 vCPUs (AMD EPYC 9755, Intel Xeon Platinum 8259CL).", "PBEsol stresses of the perfect crystal, for its volume, in our DFT code (8 atoms): 12 s on 8 vCPUs (AMD EPYC).", "PBEsol search for lower electronic states in our DFT code, 2 runs (64 atoms): 100 to 313 s each on 16 vCPUs (AMD EPYC, Intel Xeon 6975P-C).", "RPBE stresses of the perfect crystal, for its volume, in our DFT code (8 atoms): 12 s on 8 vCPUs (AMD EPYC).", "RPBE search for lower electronic states in our DFT code, 2 runs (64 atoms): 107 to 309 s each on 16 vCPUs (AMD EPYC 9R45, Intel Xeon).", "r²SCAN relaxation in our DFT code, 2 runs (216 atoms): 290 to 786 s each on 16 vCPUs (AMD EPYC 9755, Intel Xeon Platinum 8488C).", "r²SCAN residual resistivity in our DFT code, 6 runs (64 to 216 atoms): 60 to 615 s each on 16 vCPUs (AMD EPYC, Intel Xeon, Intel Xeon 6975P-C).", "PBEsol residual resistivity in our DFT code, 2 runs (216 atoms): 376 to 513 s each on 16 vCPUs (AMD EPYC, AMD EPYC 9755).", "RPBE residual resistivity in our DFT code, 2 runs (216 atoms): 396 to 610 s each on 16 vCPUs (AMD EPYC, AMD EPYC 9755).", "LAK stresses of the perfect crystal, for its volume, in our DFT code (8 atoms): 23 s on 8 vCPUs (AMD EPYC).", "LAK residual resistivity in our DFT code, 2 runs (216 atoms): 581 to 896 s each on 16 vCPUs (AMD EPYC, Intel Xeon).", "r²SCAN single point on the perfect supercell in our DFT code, 2 runs (64 to 216 atoms): 10 to 45 s each on 16 vCPUs (AMD EPYC).", "PBEsol single point on the perfect supercell in our DFT code (216 atoms): 26 s on 16 vCPUs (AMD EPYC).", "RPBE single point on the perfect supercell in our DFT code (216 atoms): 36 s on 16 vCPUs (AMD EPYC).", "r²SCAN stresses of the perfect crystal, for its volume, in our DFT code (8 atoms): 22 s on 8 vCPUs (AMD EPYC)."]}